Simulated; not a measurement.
{"formula": "HgS", "space_group": "Fddd", "property": "effective masses", "method": {"name": "r²SCAN+rVV10 without spin–orbit coupling or phonons, as the bare bands' conductivity masses, averaged over each edge's carriers at 300 K", "program": "The DFT code and BoltzTraP2 26.3.1"}, "notes": ["A carrier's mass is the harmonic mean over directions.", "The distance to the next band is the least at one k-point, among the states within 0.1 eV of the edge.", "The remaining notes are on the crystal's structure and ground state.", "Without spin–orbit coupling, a narrow gap in r²SCAN+rVV10 of a compound of Sb, Te, Hg or Tl can be too wide as well as too narrow."], "caution": "Some of these results are doubtful; see the notes after them.", "values": {"electron_mass_mₑ": 0.18, "electron_masses_by_direction_mₑ": {"along b": 0.13, "along a": 0.18, "along c": 0.25}, "electron_density_of_states_mass_mₑ": 0.17, "effective_density_of_conduction_states_at_300_K_per_cm3": 1.8e+18, "conduction_bottom_at": "Γ", "distance_to_the_next_conduction_band_eV": 1.86, "hole_mass_mₑ": 0.45, "hole_masses_by_direction_mₑ": {"along b": 0.17, "along a": 1.6, "along c": 2.8}, "hole_density_of_states_mass_mₑ": 0.95, "effective_density_of_valence_states_at_300_K_per_cm3": 2.3e+19, "valence_top_at": "Γ", "distance_to_the_next_valence_band_eV": 0.68}, "measured": ["Measured on HgS (sphalerite, F-43m): electron mass 0.045 m_e.", "Measured on HgS (β, F-43m): electron mass 0.028 m_e.", "Measured on HgS (zinc blende, F-43m): electron mass 0.05 m_e."], "structure": {"origin_choice": 2, "cell": {"a": 7.833, "b": 11.19, "c": 12.353}, "sites": [["Hg", "16f", 0.125, 0.3351, 0.125], ["S", "16g", 0.125, 0.125, 0.2716]], "relaxed_in": "r²SCAN+rVV10", "starting_structure": "a calculated one from the Alexandria database"}, "ground_state": {"method": "r²SCAN+rVV10", "program": "dft", "energy_above_hull_meV_per_atom": 206, "magnetic_order": "none"}, "notes_on_the_results": {"notes": ["The gap of these bands, 0.66 eV, is well under HSE06's with spin–orbit coupling, 1.25, so a light band's mass is probably too light.", "The remaining notes are on the crystal's structure and ground state.", "The crystal lies 206 meV per atom above another structure of this formula, a measured one (COD 9012082) in space group P3_221."], "on_the_method": {"known_error": "These bands' gap is far from HSE06's, which our tests don't cover, and a light band's mass can then be off by a factor of two or more."}}, "run_times": {"this_property": ["r²SCAN+rVV10 single point with band energies (8 atoms, 105 k-points, bands at 46 k-points): 17 s on 4 vCPUs (AMD EPYC).", "r²SCAN+rVV10 single point with band energies, 5 runs (8 atoms, 105 k-points): from 8 s (bands at 150 k-points) to 16 s (bands at 320 k-points) on 16 vCPUs (AMD EPYC), summing to 57 s.", "BoltzTraP2, band interpolation and Boltzmann transport (8 atoms, 3 bands, 664 irreducible k-points): 20 s on 4 vCPUs (AMD EPYC).", "Together these used 18 vCPU-minutes."]}}